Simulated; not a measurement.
{"formula": "HoCo2Ge2", "space_group": "I4/mmm", "property": "orbital make-up of the electronic states", "method": {"name": "r²SCAN, with Löwdin's projections of the states", "program": "our DFT code", "known_error": "In our tests on 61 crystals, our DFT code and VASP agreed within 0.05 eV on a centre and 1 point on a share nine times in ten, but another choice of orbitals often changes a share by 10 to 60% of itself, and typically moves a centre by 0.1 eV, or by 0.3 for an early metal's d and 0.7 for a metal's p."}, "notes": ["Our DFT code projects the states on free atoms' orbitals, made orthogonal by Löwdin's method, and our own script averages over energy, so counts and shares are approximate.", "A shell's centre is the mean energy of the middle 80% of its filled states, over all its element's atoms, and its marks are the means around their 10% and 90% points. Its count includes its share of the bonds, so a formally empty shell has one too.", "Energies are from the Fermi level, and states are counted down to −12 eV, or −17 for Ho 5d, Ge 4s and Ge 4p. A shell may have gaps between its marks, so its centre is a mean and needn't be a level. Weight in a distant band can pull a mark far out, and the centre too.", "Densities of states are of both spins, and are converged to about 5%, except beside narrow peaks and in dips. Those at the Fermi level are averaged over about 0.1 eV, so beside a steep edge they take in its tail.", "The rest of the states lies in shells that aren't named, such as most elements' outer s, or in no orbital, as between the atoms. Most metals' empty p shells aren't projected on, so their neighbours' counts and shares take in part of that weight.", "The d shell of Ho is wide enough to take in part of the neighbours' states, so its weight in the filled states and at the Fermi level can be too high.", "The remaining notes are on the crystal's structure and ground state.", "Ho is calculated as trivalent, with its 4f electrons held in the core, so their moment and levels are left out. Its PAW file is pslibrary's, regenerated with an added f projector that was set by agreement with VASP.", "r²SCAN can give a metal moments that are too large, or that the real one lacks, and can choose the wrong order."], "caution": "The crystal's structure or ground state is in some doubt; see the notes after the results.", "values": {"filled_shells": {"Ho 5d": {"electrons_per_atom": 2.2, "centre_eV": -2.92, "lower_mark_eV": -8.7, "upper_mark_eV": -0.4}, "Co 3d": {"electrons_per_atom": 8.0, "centre_eV": -1.92, "lower_mark_eV": -3.7, "upper_mark_eV": -0.7}, "Ge 4s": {"electrons_per_atom": 1.3, "centre_eV": -9.48, "lower_mark_eV": -11.1, "upper_mark_eV": -5.4}, "Ge 4p": {"electrons_per_atom": 3.1, "centre_eV": -3.66, "lower_mark_eV": -6.4, "upper_mark_eV": -1.5}}, "states_at_the_fermi_level_per_eV_per_atom": 0.48, "mean_states_per_eV_per_atom_in_ranges_from_the_fermi_level": {"−1.5 to 0 eV": 1.13, "−0.3 to 0 eV": 0.54, "0 to 0.3 eV": 0.47, "0 to 1.5 eV": 0.52}, "shares_at_the_fermi_level_percent": {"Co 3d": 56, "Ho 5d": 20, "Ge 4p": 16, "Ge 4s": 2, "the rest": 6}, "states_at_the_fermi_level_per_eV_per_atom_of_its_element": {"Ho 5d": 0.47, "Co 3d": 0.67, "Ge 4s": 0.025, "Ge 4p": 0.19}}, "structure": {"cell": {"a": 3.984, "c": 9.814}, "sites": [["Ho", "2a", 0, 0, 0], ["Co", "4d", 0, 0.5, 0.25], ["Ge", "4e", 0, 0, 0.3703]], "relaxed_in": "r²SCAN", "starting_structure": "a calculated one from the Materials Project"}, "ground_state": {"method": "r²SCAN", "program": "our DFT code", "energy_above_hull_meV_per_atom": 0, "magnetic_order_without_4f_moments": "antiferromagnetic"}, "notes_on_the_results": {"notes": ["Within 1.5 eV of the Fermi level the density of states, per eV and atom and averaged over about 0.1 eV, is highest (1.82) at −1.30 eV. It stays above half of that from −1.88 to −0.73 eV, which reaches beyond those 1.5 eV. Within 1.5 eV of the Fermi level it is lowest (0.36) at the upper end of that range.", "The remaining notes are on the crystal's structure and ground state.", "In its magnetic order, a distortion strains the crystal by up to 1.1%, which is averaged out in the structure that is given."]}, "run_times": {"this_property": ["Our DFT code, r²SCAN single point with density of states (10 atoms, 384 k-points, 2,352-point k-mesh for the density of states, spin-polarised): 66 s on 16 vCPUs (AMD EPYC)."]}}